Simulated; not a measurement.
{"formula": "HfTi4In5", "space_group": "P4/mmm", "property": "relaxed structure and formation energy", "method": {"name": "r²SCAN", "program": "dft", "known_error": "On alloys and other crystals with few anions or none in our tests, it missed measured formation enthalpies by 0.05 eV per atom and volumes by 1.5% on average. Its competing phases and elements may have used any of our builds. Put on one zero, their energies agreed within 0.13 meV per atom in nine of ten, but about one magnetic run in fifty ended in another state."}, "notes": ["A learned potential took the relaxation's first steps, and DFT finished it. No distortion of lower symmetry was looked for, except any that an order of spins or orbitals brings, so the crystal may be unstable against one.", "The values with spin–orbit coupling rest on a further run, with no atom moved and the spins started along c. All the others leave it out.", "The hull is built from a list of measured and predicted phases of these elements, in the same method. Most of those were relaxed by a learned potential and then loosely by DFT, which in a few left the potential's cell as it was.", "In our tests the cohesive energies of 22 transition metals missed by 0.4 eV per atom on average, and a compound carries its elements' errors in proportion.", "The states at the Fermi level are averaged over about 0.1 eV.", "A label such as Ti1 counts that element's sites, in the structure's order.", "The formation energy is relative to hcp Hf, ω-Ti (lower in r²SCAN than its usual form) and tetragonal In.", "Our list of phases has no other structure of this formula, so none was compared."], "caution": "Some of these results are doubtful; see the notes after them.", "structure": {"cell": {"a": 3.006, "c": 21.765}, "sites": [["Hf", "1a", 0, 0, 0], ["Ti", "2g", 0, 0, 0.2034], ["Ti", "2g", 0, 0, 0.4013], ["In", "1d", 0.5, 0.5, 0.5], ["In", "2h", 0.5, 0.5, 0.1054], ["In", "2h", 0.5, 0.5, 0.3025]], "relaxed_in": "r²SCAN", "before_relaxation": {"source": "a calculated one from the Alexandria database", "space_group": "P4/mmm", "cell": {"a": 3.027, "c": 21.475}, "sites": [["Hf", "1a", 0, 0, 0], ["Ti", "2g", 0, 0, 0.2054], ["Ti", "2g", 0, 0, 0.4018], ["In", "1d", 0.5, 0.5, 0.5], ["In", "2h", 0.5, 0.5, 0.1071], ["In", "2h", 0.5, 0.5, 0.3036]]}}, "values": {"formation_energy_eV_per_atom": -0.255, "energy_above_hull_meV_per_atom": 7, "cohesive_energy_eV_per_atom": 3.96, "band_gap_eV": 0.0, "states_at_fermi_level_per_eV_per_atom": 0.5, "unenhanced_sommerfeld_coefficient_mJ_per_K2_per_mol_of_atoms": 1.17, "density_g_per_cm3": 7.97, "volume_Å3_per_atom": 19.67, "magnetic_order": "antiferromagnetic", "kind_of_order_is_decided_in_this_method": true, "net_moment_μB_per_formula_unit": 0.0, "formation_energy_with_spin_orbit_eV_per_atom": -0.259, "band_gap_with_spin_orbit_eV": 0.0, "states_at_fermi_level_with_spin_orbit_per_eV_per_atom": 0.5, "dimensions_of_bonding": 3, "is_polar": false, "nearest_neighbours_Å": {"Hf–Hf": 3.01, "In–In": 3.01, "Ti–Ti": 3.01}, "neighbours": {"Hf": "4 Hf at 3.01 Å and 8 In at 3.13 Å [cuboctahedron]", "Ti1": "4 Ti at 3.01 Å and 8 In (4 at 3.01 and 4 at 3.03 Å) [cuboctahedron]", "Ti2": "4 Ti at 3.01 Å and 8 In at 3.02 Å [cuboctahedron]", "In1": "4 In at 3.01 Å and 8 Ti at 3.02 Å [cuboctahedron]", "In2": "4 In at 3.01 Å, 4 Ti at 3.01 Å and 4 Hf at 3.13 Å [cuboctahedron]", "In3": "4 In at 3.01 Å and 8 Ti (4 at 3.02 and 4 at 3.03 Å) [cuboctahedron]"}, "lowest_mixture_of_other_formulas": [{"formula": "TiIn", "space_group": "P4/mmm", "share_of_atoms": 0.8, "formation_energy_eV_per_atom": -0.263, "structure_is_from": "the Materials Project"}, {"formula": "HfIn", "space_group": "P4/mmm", "share_of_atoms": 0.2, "formation_energy_eV_per_atom": -0.257, "structure_is_by_analogy": true}], "energy_above_that_mixture_meV_per_atom": 7}, "notes_on_the_results": {"notes": ["Only some starts reach its moments, and DFT often gives such a metal moments that the real one lacks, so this one's may not be real.", "In its magnetic order, a distortion strains the crystal by up to 0.5%, which is averaged out in the structure that is given."]}, "run_times": {"relaxation_and_ground_state": ["The learned potential PET-MAD, first guess at the structure, which DFT may not use (10 atoms): 9 s on 4 vCPUs (Intel Xeon).", "r²SCAN single point, 12 runs (10 atoms): from 11 s (324 k-points, light settings) to 46 s (242 k-points, spin-polarised, light settings) on 4 vCPUs (AMD EPYC), summing to 4.7 min.", "r²SCAN single point, 14 runs: from 12 s (20 atoms, 162 k-points, light settings) to 77 s (40 atoms, 98 k-points, spin-polarised, light settings) on 16 vCPUs (AMD EPYC), summing to 7.4 min.", "r²SCAN relaxation, 9 runs: from 13 s (10 atoms, 512 k-points, 4 steps) to 49 s (20 atoms, 256 k-points, spin-polarised, 5 steps) on 16 vCPUs (AMD EPYC), summing to 4.4 min.", "r²SCAN single point with band energies (20 atoms, 256 k-points, bands at 123 k-points, spin-polarised): 70 s on 16 vCPUs (AMD EPYC).", "r²SCAN single point with density of states (20 atoms, 50 k-points, 400-point k-mesh for the density of states, spin-polarised): 37 s on 16 vCPUs (AMD EPYC).", "r²SCAN+SOC single point with density of states (20 atoms, 50 k-points, 400-point k-mesh for the density of states): 2.3 min on 16 vCPUs (AMD EPYC).", "Together these used 4.6 vCPU-hours."]}}